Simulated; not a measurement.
{"material": "amorphous Ti₀.₈Sc₀.₂O₁.₃₈N₀.₃₅ on GaN", "family": "amorphous insulators on GaN and silicon carbide", "design": {"channel": "GaN", "host": "Ti", "guest": "Sc", "share": 0.2, "nitrogen": 0.2}, "what": "one periodic stack of amorphous Ti₀.₈Sc₀.₂O₁.₃₈N₀.₃₅ and GaN(0001), with two interfaces", "formula": "Ga120Sc8Ti33H18N136O63", "method": "Quenched from the melt with the learned potential PET-MAD, and partly relaxed in r²SCAN with the channel's inner planes held. The barriers use this stack's line-up, HSE06 edges for the channel, and dielectric-dependent PBE0 edges for the vibrating glass. The channel is two mirrored halves, whose backs are capped with hydrogen and face each other across a gap.", "check_against_measurements": {"summary": "Barriers for holes were compared with 18 photoemission values from three groups, mostly of simple oxides on GaN. A change of insulator within one group's values was 0.63 eV off, against 1.03 eV for predicting no change, but among the metal oxides alone it was hardly better than predicting no change. Barriers for electrons failed the same check (1.6 eV off, no better than no change), and oxynitrides, the interface's own dipole and the other properties are unchecked.", "properties": {"barrier for holes": {"bar": "missed, with an error in a change of 0.63 eV, where 0.5 was allowed and predicting no change gives 1.03", "least_change_taken_as_resolved": "0.65 eV"}}, "failed": {"barrier for electrons": "an error in a change of 1.63 eV, against a bar of 0.50 and 1.60 for predicting no change"}}, "known_limit": "Against 12 measured cases on GaN and SiC, ten of this method's conduction edges were within about 0.8 eV, as often high as low. MgO's was about 3 eV too low, and that of an oxide of Al and Ti 1.5 eV too high. So a change in the barrier for electrons between insulators was no better than predicting none.", "caveats": ["By our own rule, a cell is partly crystallised if its cations' strongest Bragg peak is over half a perfect crystal's. Glassy ones have 0.15 to 0.4 of it, and some lie between.", "The hybrid's gaps of these glasses can miss those of real films by about 2 eV either way. Silica's is 9.9 eV against a measured 8.9 (Afanas'ev and Stesmans, 2000), and MgO's barriers on GaN are 2.3 eV for holes and 0.1 for electrons, against a measured 1.2 and 2.8 (Supardan and colleagues, 2019)."], "against_photoemission": "This very pair wasn't compared. In the check's TiO₂ on GaN, the insulator's conduction edge over the channel's valence edge is 0.53 eV above one group's measured value, and the barrier for holes is 0.34 eV above one group's measured value. Nitrogen moves the valence edge, and this design may miss by another amount.", "quench_ps": 13.8, "partly_crystallised": false, "strongest_bragg_peak_of_the_cations": 0.369, "barriers_ev": {"electrons": 0.462, "holes": -0.094}, "r2scan_gap_at_one_k_point_ev": 2.279, "largest_force_left_ev_angstrom": 0.091, "structure_from_learned_potential": {"lattice_angstrom": [[9.567, 5.524, 0.0], [-9.567, 5.524, 0.0], [0.0, 0.0, 43.786]], "sites_fractional": [["Ga", 0.0056, 0.5075, 0.6407], ["Ga", 0.1619, 0.8365, 0.6414], ["Ga", 0.9962, 0.9987, 0.6407], ["Ga", 0.164, 0.3347, 0.642], ["Ga", 0.3326, 0.6683, 0.6424], ["Ga", 0.3305, 0.1677, 0.6398], ["Ga", 0.5006, 0.5025, 0.6405], ["Ga", 0.6685, 0.8321, 0.6418], ["Ga", 0.5003, 0.9971, 0.6387], ["Ga", 0.6645, 0.3299, 0.639], ["Ga", 0.8282, 0.6641, 0.6364], ["Ga", 0.8291, 0.168, 0.6408], ["N", 0.1704, 0.6744, 0.6262], ["N", 0.3318, 0.0001, 0.6264], ["N", 0.1639, 0.1679, 0.6267], ["N", 0.3313, 0.5007, 0.6273], ["N", 0.5012, 0.8304, 0.6266], ["N", 0.4978, 0.334, 0.6263], ["N", 0.6633, 0.6678, 0.6244], ["N", 0.8315, 0.0012, 0.6268], ["N", 0.6641, 0.1636, 0.6243], ["N", 0.8335, 0.4966, 0.6257], ["N", 0.9966, 0.834, 0.6251], ["N", 0.9984, 0.3363, 0.6271], ["Ga", 0.1678, 0.6681, 0.5816], ["Ga", 0.3329, 0.9997, 0.5815], ["Ga", 0.1662, 0.1671, 0.5817], ["Ga", 0.333, 0.5003, 0.5822], ["Ga", 0.5003, 0.8322, 0.5818], ["Ga", 0.4997, 0.3337, 0.5814], ["Ga", 0.6657, 0.6672, 0.5806], ["Ga", 0.8328, 0.9998, 0.5819], ["Ga", 0.6667, 0.166, 0.5806], ["Ga", 0.8338, 0.499, 0.581], ["Ga", 0.0004, 0.8342, 0.5809], ["Ga", 0.9999, 0.3338, 0.582], ["N", 0.0, 0.5, 0.5669], ["N", 0.1667, 0.8333, 0.5669], ["N", 0.0, 0.0, 0.5669], ["N", 0.1667, 0.3333, 0.5669], ["N", 0.3333, 0.6667, 0.5669], ["N", 0.3333, 0.1667, 0.5669], ["N", 0.5, 0.5, 0.5669], ["N", 0.6667, 0.8333, 0.5669], ["N", 0.5, 0.0, 0.5669], ["N", 0.6667, 0.3333, 0.5669], ["N", 0.8333, 0.6667, 0.5669], ["N", 0.8333, 0.1667, 0.5669], ["Ga", 0.0, 0.5, 0.5222], ["Ga", 0.1667, 0.8333, 0.5222], ["Ga", 0.0, 0.0, 0.5222], ["Ga", 0.1667, 0.3333, 0.5222], ["Ga", 0.3333, 0.6667, 0.5222], ["Ga", 0.3333, 0.1667, 0.5222], ["Ga", 0.5, 0.5, 0.5222], ["Ga", 0.6667, 0.8333, 0.5222], ["Ga", 0.5, 0.0, 0.5222], ["Ga", 0.6667, 0.3333, 0.5222], ["Ga", 0.8333, 0.6667, 0.5222], ["Ga", 0.8333, 0.1667, 0.5222], ["N", 0.1667, 0.6667, 0.5075], ["N", 0.3333, 1.0, 0.5075], ["N", 0.1667, 0.1667, 0.5075], ["N", 0.3333, 0.5, 0.5075], ["N", 0.5, 0.8333, 0.5075], ["N", 0.5, 0.3333, 0.5075], ["N", 0.6667, 0.6667, 0.5075], ["N", 0.8333, 1.0, 0.5075], ["N", 0.6667, 0.1667, 0.5075], ["N", 0.8333, 0.5, 0.5075], ["N", 0.0, 0.8333, 0.5075], ["N", 1.0, 0.3333, 0.5075], ["Ga", 0.1667, 0.6667, 0.4628], ["Ga", 0.3333, 1.0, 0.4628], ["Ga", 0.1667, 0.1667, 0.4628], ["Ga", 0.3333, 0.5, 0.4628], ["Ga", 0.5, 0.8333, 0.4628], ["Ga", 0.5, 0.3333, 0.4628], ["Ga", 0.6667, 0.6667, 0.4628], ["Ga", 0.8333, 1.0, 0.4628], ["Ga", 0.6667, 0.1667, 0.4628], ["Ga", 0.8333, 0.5, 0.4628], ["Ga", 0.0, 0.8333, 0.4628], ["Ga", 1.0, 0.3333, 0.4628], ["N", 0.0, 0.5, 0.4482], ["N", 0.1667, 0.8333, 0.4482], ["N", 0.0, 0.0, 0.4482], ["N", 0.1667, 0.3333, 0.4482], ["N", 0.3333, 0.6667, 0.4482], ["N", 0.3333, 0.1667, 0.4482], ["N", 0.5, 0.5, 0.4482], ["N", 0.6667, 0.8333, 0.4482], ["N", 0.5, 0.0, 0.4482], ["N", 0.6667, 0.3333, 0.4482], ["N", 0.8333, 0.6667, 0.4482], ["N", 0.8333, 0.1667, 0.4482], ["Ga", 0.0, 0.5, 0.4035], ["Ga", 0.1667, 0.8333, 0.4035], ["Ga", 0.0, 0.0, 0.4035], ["Ga", 0.1667, 0.3333, 0.4035], ["Ga", 0.3333, 0.6667, 0.4035], ["Ga", 0.3333, 0.1667, 0.4035], ["Ga", 0.5, 0.5, 0.4035], ["Ga", 0.6667, 0.8333, 0.4035], ["Ga", 0.5, 0.0, 0.4035], ["Ga", 0.6667, 0.3333, 0.4035], ["Ga", 0.8333, 0.6667, 0.4035], ["Ga", 0.8333, 0.1667, 0.4035], ["N", 0.1667, 0.6667, 0.3889], ["N", 0.3333, 1.0, 0.3889], ["N", 0.1667, 0.1667, 0.3889], ["N", 0.3333, 0.5, 0.3889], ["N", 0.5, 0.8333, 0.3889], ["N", 0.5, 0.3333, 0.3889], ["N", 0.6667, 0.6667, 0.3889], ["N", 0.8333, 1.0, 0.3889], ["N", 0.6667, 0.1667, 0.3889], ["N", 0.8333, 0.5, 0.3889], ["N", 0.0, 0.8333, 0.3889], ["N", 1.0, 0.3333, 0.3889], ["H", 0.3333, 1.0, 0.3656], ["H", 0.1667, 0.1667, 0.3656], ["H", 0.3333, 0.5, 0.3656], ["H", 0.5, 0.8333, 0.3656], ["H", 0.6667, 0.6667, 0.3656], ["H", 0.6667, 0.1667, 0.3656], ["H", 0.8333, 0.5, 0.3656], ["H", 0.0, 0.8333, 0.3656], ["H", 1.0, 0.3333, 0.3656], ["Ga", 0.0013, 0.504, 0.9997], ["Ga", 0.1643, 0.8382, 0.003], ["Ga", 0.0003, 0.0058, 0.0007], ["Ga", 0.1669, 0.3382, 0.9998], ["Ga", 0.3312, 0.6702, 0.0006], ["Ga", 0.3325, 0.1707, 0.0005], ["Ga", 0.5, 0.5038, 0.0017], ["Ga", 0.6639, 0.838, 0.0002], ["Ga", 0.497, 0.9995, 0.9979], ["Ga", 0.6658, 0.337, 0.9993], ["Ga", 0.8301, 0.668, 0.0005], ["Ga", 0.8329, 0.1702, 0.001], ["N", 0.1639, 0.6699, 0.0153], ["N", 0.3344, 0.0053, 0.015], ["N", 0.1672, 0.1721, 0.0151], ["N", 0.3329, 0.5046, 0.0148], ["N", 0.4964, 0.8354, 0.015], ["N", 0.5003, 0.3358, 0.015], ["N", 0.6653, 0.6719, 0.0148], ["N", 0.8335, 0.0036, 0.0148], ["N", 0.6636, 0.1679, 0.0136], ["N", 0.8336, 0.5017, 0.0142], ["N", 0.9954, 0.836, 0.0146], ["N", 0.9997, 0.3363, 0.0147], ["Ga", 0.1663, 0.6665, 0.0597], ["Ga", 0.3347, 0.0013, 0.0594], ["Ga", 0.1671, 0.1676, 0.0595], ["Ga", 0.3332, 0.5006, 0.0594], ["Ga", 0.4994, 0.8338, 0.0593], ["Ga", 0.5003, 0.3333, 0.0595], ["Ga", 0.6666, 0.6677, 0.0594], ["Ga", 0.8334, 0.0004, 0.0594], ["Ga", 0.6657, 0.1665, 0.0587], ["Ga", 0.8336, 0.4999, 0.059], ["Ga", 0.999, 0.8336, 0.0595], ["Ga", 0.0002, 0.3337, 0.0593], ["N", 0.0, 0.5, 0.0739], ["N", 0.1667, 0.8333, 0.0739], ["N", 0.0, 0.0, 0.0739], ["N", 0.1667, 0.3333, 0.0739], ["N", 0.3333, 0.6667, 0.0739], ["N", 0.3333, 0.1667, 0.0739], ["N", 0.5, 0.5, 0.0739], ["N", 0.6667, 0.8333, 0.0739], ["N", 0.5, 0.0, 0.0739], ["N", 0.6667, 0.3333, 0.0739], ["N", 0.8333, 0.6667, 0.0739], ["N", 0.8333, 0.1667, 0.0739], ["Ga", 0.0, 0.5, 0.1186], ["Ga", 0.1667, 0.8333, 0.1186], ["Ga", 0.0, 0.0, 0.1186], ["Ga", 0.1667, 0.3333, 0.1186], ["Ga", 0.3333, 0.6667, 0.1186], ["Ga", 0.3333, 0.1667, 0.1186], ["Ga", 0.5, 0.5, 0.1186], ["Ga", 0.6667, 0.8333, 0.1186], ["Ga", 0.5, 0.0, 0.1186], ["Ga", 0.6667, 0.3333, 0.1186], ["Ga", 0.8333, 0.6667, 0.1186], ["Ga", 0.8333, 0.1667, 0.1186], ["N", 0.1667, 0.6667, 0.1333], ["N", 0.3333, 1.0, 0.1333], ["N", 0.1667, 0.1667, 0.1333], ["N", 0.3333, 0.5, 0.1333], ["N", 0.5, 0.8333, 0.1333], ["N", 0.5, 0.3333, 0.1333], ["N", 0.6667, 0.6667, 0.1333], ["N", 0.8333, 1.0, 0.1333], ["N", 0.6667, 0.1667, 0.1333], ["N", 0.8333, 0.5, 0.1333], ["N", 0.0, 0.8333, 0.1333], ["N", 1.0, 0.3333, 0.1333], ["Ga", 0.1667, 0.6667, 0.1779], ["Ga", 0.3333, 1.0, 0.1779], ["Ga", 0.1667, 0.1667, 0.1779], ["Ga", 0.3333, 0.5, 0.1779], ["Ga", 0.5, 0.8333, 0.1779], ["Ga", 0.5, 0.3333, 0.1779], ["Ga", 0.6667, 0.6667, 0.1779], ["Ga", 0.8333, 1.0, 0.1779], ["Ga", 0.6667, 0.1667, 0.1779], ["Ga", 0.8333, 0.5, 0.1779], ["Ga", 0.0, 0.8333, 0.1779], ["Ga", 1.0, 0.3333, 0.1779], ["N", 0.0, 0.5, 0.1926], ["N", 0.1667, 0.8333, 0.1926], ["N", 0.0, 0.0, 0.1926], ["N", 0.1667, 0.3333, 0.1926], ["N", 0.3333, 0.6667, 0.1926], ["N", 0.3333, 0.1667, 0.1926], ["N", 0.5, 0.5, 0.1926], ["N", 0.6667, 0.8333, 0.1926], ["N", 0.5, 0.0, 0.1926], ["N", 0.6667, 0.3333, 0.1926], ["N", 0.8333, 0.6667, 0.1926], ["N", 0.8333, 0.1667, 0.1926], ["Ga", 0.0, 0.5, 0.2373], ["Ga", 0.1667, 0.8333, 0.2373], ["Ga", 0.0, 0.0, 0.2373], ["Ga", 0.1667, 0.3333, 0.2373], ["Ga", 0.3333, 0.6667, 0.2373], ["Ga", 0.3333, 0.1667, 0.2373], ["Ga", 0.5, 0.5, 0.2373], ["Ga", 0.6667, 0.8333, 0.2373], ["Ga", 0.5, 0.0, 0.2373], ["Ga", 0.6667, 0.3333, 0.2373], ["Ga", 0.8333, 0.6667, 0.2373], ["Ga", 0.8333, 0.1667, 0.2373], ["N", 0.1667, 0.6667, 0.2519], ["N", 0.3333, 1.0, 0.2519], ["N", 0.1667, 0.1667, 0.2519], ["N", 0.3333, 0.5, 0.2519], ["N", 0.5, 0.8333, 0.2519], ["N", 0.5, 0.3333, 0.2519], ["N", 0.6667, 0.6667, 0.2519], ["N", 0.8333, 1.0, 0.2519], ["N", 0.6667, 0.1667, 0.2519], ["N", 0.8333, 0.5, 0.2519], ["N", 0.0, 0.8333, 0.2519], ["N", 1.0, 0.3333, 0.2519], ["H", 0.3333, 1.0, 0.2752], ["H", 0.1667, 0.1667, 0.2752], ["H", 0.3333, 0.5, 0.2752], ["H", 0.5, 0.8333, 0.2752], ["H", 0.6667, 0.6667, 0.2752], ["H", 0.6667, 0.1667, 0.2752], ["H", 0.8333, 0.5, 0.2752], ["H", 0.0, 0.8333, 0.2752], ["H", 1.0, 0.3333, 0.2752], ["N", 0.0873, 0.6998, 0.7338], ["O", 0.6019, 0.0792, 0.7896], ["O", 0.8463, 0.3908, 0.7767], ["O", 0.3451, 0.0069, 0.7288], ["O", 0.8574, 0.9655, 0.7568], ["O", 0.3614, 0.548, 0.7894], ["O", 0.7978, 0.4476, 0.8294], ["O", 0.8328, 0.1761, 0.9575], ["O", 0.2838, 0.5994, 0.8434], ["Ti", 0.6176, 0.1115, 0.8706], ["Sc", 0.836, 0.3552, 0.9283], ["O", 0.8075, 0.6458, 0.6777], ["Ti", 0.9074, 0.1488, 0.8373], ["O", 0.3571, 0.3892, 0.8489], ["N", 0.7855, 0.2075, 0.8494], ["Sc", 0.0034, 0.1784, 0.9297], ["O", 0.3385, 0.7704, 0.7412], ["Ti", 0.142, 0.8241, 0.8843], ["Ti", 0.6671, 0.6524, 0.7055], ["O", 0.1248, 0.8569, 0.6828], ["N", 0.864, 0.1739, 0.7958], ["O", 0.6635, 0.9825, 0.7358], ["Sc", 0.4815, 0.7937, 0.8403], ["Ti", 0.999, 0.811, 0.8245], ["Ti", 0.4762, 0.537, 0.7599], ["O", 0.3301, 0.1809, 0.9573], ["N", 0.6079, 0.1948, 0.733], ["O", 0.5656, 0.9281, 0.8739], ["O", 0.0923, 0.2775, 0.8411], ["Ti", 0.6825, 0.0198, 0.9358], ["O", 0.1156, 0.753, 0.7966], ["Ti", 0.181, 0.1414, 0.7746], ["N", 0.5722, 0.5182, 0.8001], ["O", 0.9425, 0.023, 0.8587], ["Ti", 0.4839, 0.1476, 0.7667], ["O", 0.0007, 0.011, 0.6834], ["O", 0.5338, 0.5312, 0.6818], ["N", 0.031, 0.6694, 0.8548], ["Ti", 0.4902, 0.3301, 0.828], ["N", 0.1786, 0.3588, 0.9562], ["O", 0.8327, 0.4641, 0.7196], ["O", 0.3002, 0.9876, 0.9112], ["Ti", 0.9408, 0.6393, 0.7054], ["O", 0.3217, 0.1466, 0.6832], ["O", 0.5545, 0.6676, 0.8545], ["Ti", 0.8145, 0.55, 0.8619], ["O", 0.2147, 0.7189, 0.9071], ["O", 0.797, 0.6415, 0.9592], ["N", 0.1604, 0.9538, 0.8519], ["Ti", 0.3323, 0.0179, 0.8301], ["O", 0.6784, 0.8249, 0.6853], ["Sc", 0.1647, 0.1518, 0.8588], ["O", 0.0429, 0.9713, 0.7985], ["O", 0.498, 0.4854, 0.9594], ["Ti", 0.4879, 0.5132, 0.8795], ["O", 0.0257, 0.033, 0.9584], ["Ti", 0.344, 0.3568, 0.9358], ["Ti", 0.7733, 0.282, 0.7116], ["Ti", 0.1889, 0.6257, 0.7154], ["O", 0.0174, 0.3597, 0.9106], ["O", 0.6596, 0.6431, 0.9057], ["O", 0.6643, 0.3437, 0.9562], ["O", 0.134, 0.4757, 0.7405], ["Ti", 0.2305, 0.8461, 0.7564], ["O", 0.4852, 0.3558, 0.9107], ["Ti", 0.983, 0.3458, 0.773], ["O", 0.1449, 0.2853, 0.7794], ["O", 0.3, 0.6746, 0.9584], ["N", 0.8378, 0.7028, 0.7915], ["O", 0.3201, 0.8398, 0.838], ["Ti", 0.1535, 0.6594, 0.8269], ["O", 0.1735, 0.864, 0.9607], ["Ti", 0.6861, 0.7015, 0.819], ["O", 0.6311, 0.513, 0.7427], ["Ti", 0.7101, 0.9945, 0.7778], ["O", 0.8623, 0.7454, 0.7271], ["O", 0.171, 0.1688, 0.9082], ["O", 0.1156, 0.9421, 0.7469], ["Ti", 0.1447, 0.0003, 0.9327], ["O", 0.156, 0.3446, 0.6838], ["Sc", 0.5112, 0.8303, 0.7115], ["O", 0.8127, 0.1646, 0.6827], ["Sc", 0.492, 0.1706, 0.9308], ["O", 0.6607, 0.8782, 0.9597], ["Sc", 0.8354, 0.8528, 0.8899], ["N", 0.6621, 0.172, 0.9107], ["O", 0.0925, 0.4811, 0.8055], ["Ti", 0.9245, 0.8498, 0.7626], ["N", 0.0185, 0.8608, 0.9072], ["Ti", 0.4783, 0.1231, 0.7004], ["O", 0.9193, 0.2471, 0.7337], ["O", 0.0423, 0.5664, 0.6819], ["Sc", 0.8647, 0.0534, 0.7135], ["Ti", 0.3061, 0.8383, 0.9398], ["O", 0.2947, 0.1789, 0.8182], ["O", 0.1087, 0.1447, 0.7302], ["Ti", 0.7119, 0.499, 0.7784], ["Ti", 0.2404, 0.4476, 0.8196], ["O", 0.3361, 0.6831, 0.6849], ["O", 0.0116, 0.494, 0.9571], ["N", 0.4862, 0.9898, 0.9539], ["N", 0.8314, 0.7325, 0.8505], ["N", 0.6492, 0.8467, 0.8064], ["Ti", 0.1678, 0.3336, 0.7239], ["O", 0.8203, 0.0135, 0.9116], ["O", 0.3537, 0.2132, 0.7606], ["N", 0.5872, 0.3022, 0.7928], ["O", 0.8001, 0.4931, 0.9042], ["N", 0.4977, 0.1633, 0.8478], ["Ti", 0.7341, 0.2583, 0.8096], ["Ti", 0.1624, 0.4983, 0.9339], ["O", 0.5587, 0.6949, 0.7357], ["O", 0.4957, 0.9839, 0.6816], ["O", 0.3395, 0.4863, 0.9083], ["O", 0.35, 0.4235, 0.732], ["Ti", 0.1536, 0.0132, 0.7044], ["Ti", 0.6739, 0.5244, 0.9329], ["O", 0.6408, 0.2785, 0.6795], ["O", 0.3378, 0.9871, 0.7878], ["O", 0.6056, 0.4552, 0.8595]]}, "structure_after_r2scan": {"lattice_angstrom": [[9.567, 5.524, 0.0], [-9.567, 5.524, 0.0], [0.0, 0.0, 43.786]], "sites_fractional": [["Ga", 0.0056, 0.5048, 0.6409], ["Ga", 0.1632, 0.8346, 0.6412], ["Ga", 0.9979, 0.9972, 0.6412], ["Ga", 0.1653, 0.3327, 0.6418], ["Ga", 0.3334, 0.6662, 0.6423], ["Ga", 0.3319, 0.1657, 0.64], ["Ga", 0.5018, 0.5013, 0.6406], ["Ga", 0.6705, 0.8308, 0.6422], ["Ga", 0.5017, 0.9953, 0.6389], ["Ga", 0.6658, 0.3282, 0.6396], ["Ga", 0.8299, 0.6621, 0.6372], ["Ga", 0.8304, 0.1659, 0.6409], ["N", 0.1706, 0.6718, 0.6263], ["N", 0.3334, 0.9986, 0.6263], ["N", 0.1654, 0.1659, 0.6266], ["N", 0.3326, 0.4992, 0.6271], ["N", 0.5026, 0.8286, 0.6267], ["N", 0.4994, 0.3327, 0.6265], ["N", 0.6656, 0.6667, 0.6247], ["N", 0.8332, 0.9996, 0.6268], ["N", 0.6653, 0.1623, 0.6245], ["N", 0.8343, 0.4947, 0.6257], ["N", 0.9972, 0.832, 0.6252], ["N", 0.9996, 0.3345, 0.627], ["Ga", 0.1677, 0.6678, 0.5818], ["Ga", 0.3331, 0.9995, 0.5816], ["Ga", 0.1663, 0.1668, 0.5818], ["Ga", 0.3332, 0.5001, 0.5822], ["Ga", 0.5006, 0.8321, 0.5819], ["Ga", 0.4999, 0.3335, 0.5817], ["Ga", 0.6661, 0.6673, 0.5809], ["Ga", 0.833, 0.9996, 0.582], ["Ga", 0.6668, 0.166, 0.5808], ["Ga", 0.8338, 0.4988, 0.5812], ["Ga", 0.0001, 0.8339, 0.5812], ["Ga", 0.9999, 0.3336, 0.5821], ["N", 0.0, 0.5, 0.5669], ["N", 0.1667, 0.8333, 0.5669], ["N", 0.0, 0.0, 0.5669], ["N", 0.1667, 0.3333, 0.5669], ["N", 0.3333, 0.6667, 0.5669], ["N", 0.3333, 0.1667, 0.5669], ["N", 0.5, 0.5, 0.5669], ["N", 0.6667, 0.8333, 0.5669], ["N", 0.5, 0.0, 0.5669], ["N", 0.6667, 0.3333, 0.5669], ["N", 0.8333, 0.6667, 0.5669], ["N", 0.8333, 0.1667, 0.5669], ["Ga", 0.0, 0.5, 0.5222], ["Ga", 0.1667, 0.8333, 0.5222], ["Ga", 0.0, 0.0, 0.5222], ["Ga", 0.1667, 0.3333, 0.5222], ["Ga", 0.3333, 0.6667, 0.5222], ["Ga", 0.3333, 0.1667, 0.5222], ["Ga", 0.5, 0.5, 0.5222], ["Ga", 0.6667, 0.8333, 0.5222], ["Ga", 0.5, 0.0, 0.5222], ["Ga", 0.6667, 0.3333, 0.5222], ["Ga", 0.8333, 0.6667, 0.5222], ["Ga", 0.8333, 0.1667, 0.5222], ["N", 0.1667, 0.6667, 0.5075], ["N", 0.3333, 1.0, 0.5075], ["N", 0.1667, 0.1667, 0.5075], ["N", 0.3333, 0.5, 0.5075], ["N", 0.5, 0.8333, 0.5075], ["N", 0.5, 0.3333, 0.5075], ["N", 0.6667, 0.6667, 0.5075], ["N", 0.8333, 1.0, 0.5075], ["N", 0.6667, 0.1667, 0.5075], ["N", 0.8333, 0.5, 0.5075], ["N", 0.0, 0.8333, 0.5075], ["N", 1.0, 0.3333, 0.5075], ["Ga", 0.1667, 0.6667, 0.4628], ["Ga", 0.3333, 1.0, 0.4628], ["Ga", 0.1667, 0.1667, 0.4628], ["Ga", 0.3333, 0.5, 0.4628], ["Ga", 0.5, 0.8333, 0.4628], ["Ga", 0.5, 0.3333, 0.4628], ["Ga", 0.6667, 0.6667, 0.4628], ["Ga", 0.8333, 1.0, 0.4628], ["Ga", 0.6667, 0.1667, 0.4628], ["Ga", 0.8333, 0.5, 0.4628], ["Ga", 0.0, 0.8333, 0.4628], ["Ga", 1.0, 0.3333, 0.4628], ["N", 0.0, 0.5, 0.4482], ["N", 0.1667, 0.8333, 0.4482], ["N", 0.0, 0.0, 0.4482], ["N", 0.1667, 0.3333, 0.4482], ["N", 0.3333, 0.6667, 0.4482], ["N", 0.3333, 0.1667, 0.4482], ["N", 0.5, 0.5, 0.4482], ["N", 0.6667, 0.8333, 0.4482], ["N", 0.5, 0.0, 0.4482], ["N", 0.6667, 0.3333, 0.4482], ["N", 0.8333, 0.6667, 0.4482], ["N", 0.8333, 0.1667, 0.4482], ["Ga", 0.0, 0.5, 0.4035], ["Ga", 0.1667, 0.8333, 0.4035], ["Ga", 0.0, 0.0, 0.4035], ["Ga", 0.1667, 0.3333, 0.4035], ["Ga", 0.3333, 0.6667, 0.4035], ["Ga", 0.3333, 0.1667, 0.4035], ["Ga", 0.5, 0.5, 0.4035], ["Ga", 0.6667, 0.8333, 0.4035], ["Ga", 0.5, 0.0, 0.4035], ["Ga", 0.6667, 0.3333, 0.4035], ["Ga", 0.8333, 0.6667, 0.4035], ["Ga", 0.8333, 0.1667, 0.4035], ["N", 0.1667, 0.6667, 0.3889], ["N", 0.3333, 1.0, 0.3889], ["N", 0.1667, 0.1667, 0.3889], ["N", 0.3333, 0.5, 0.3889], ["N", 0.5, 0.8333, 0.3889], ["N", 0.5, 0.3333, 0.3889], ["N", 0.6667, 0.6667, 0.3889], ["N", 0.8333, 1.0, 0.3889], ["N", 0.6667, 0.1667, 0.3889], ["N", 0.8333, 0.5, 0.3889], ["N", 0.0, 0.8333, 0.3889], ["N", 1.0, 0.3333, 0.3889], ["H", 0.3333, 1.0, 0.3656], ["H", 0.1667, 0.1667, 0.3656], ["H", 0.3333, 0.5, 0.3656], ["H", 0.5, 0.8333, 0.3656], ["H", 0.6667, 0.6667, 0.3656], ["H", 0.6667, 0.1667, 0.3656], ["H", 0.8333, 0.5, 0.3656], ["H", 0.0, 0.8333, 0.3656], ["H", 1.0, 0.3333, 0.3656], ["Ga", 0.0025, 0.5015, 0.9997], ["Ga", 0.166, 0.8361, 0.0029], ["Ga", 0.0017, 0.0036, 0.0003], ["Ga", 0.1682, 0.3355, 0.9996], ["Ga", 0.3326, 0.6682, 0.0007], ["Ga", 0.3339, 0.1683, 0.0003], ["Ga", 0.5011, 0.5013, 0.0012], ["Ga", 0.6648, 0.8356, 0.0], ["Ga", 0.4982, 0.9971, 0.9979], ["Ga", 0.667, 0.3345, 0.9993], ["Ga", 0.8312, 0.6658, 0.0004], ["Ga", 0.834, 0.1674, 0.0005], ["N", 0.1651, 0.6679, 0.0153], ["N", 0.3357, 0.0033, 0.0151], ["N", 0.1686, 0.1697, 0.015], ["N", 0.3344, 0.5025, 0.0147], ["N", 0.4978, 0.8334, 0.0151], ["N", 0.5016, 0.3341, 0.0149], ["N", 0.6661, 0.6696, 0.0147], ["N", 0.8348, 0.0016, 0.0146], ["N", 0.6655, 0.166, 0.0136], ["N", 0.8348, 0.4997, 0.0143], ["N", 0.9969, 0.8341, 0.0145], ["N", 0.0007, 0.3338, 0.0146], ["Ga", 0.1663, 0.6663, 0.0596], ["Ga", 0.3349, 0.0013, 0.0593], ["Ga", 0.1672, 0.1674, 0.0593], ["Ga", 0.3334, 0.5004, 0.0593], ["Ga", 0.4996, 0.8337, 0.0592], ["Ga", 0.5003, 0.3331, 0.0593], ["Ga", 0.6665, 0.6674, 0.0592], ["Ga", 0.8336, 0.0003, 0.0592], ["Ga", 0.6659, 0.1662, 0.0586], ["Ga", 0.8336, 0.4995, 0.059], ["Ga", 0.9991, 0.8335, 0.0594], ["Ga", 0.0002, 0.3333, 0.0591], ["N", 0.0, 0.5, 0.0739], ["N", 0.1667, 0.8333, 0.0739], ["N", 0.0, 0.0, 0.0739], ["N", 0.1667, 0.3333, 0.0739], ["N", 0.3333, 0.6667, 0.0739], ["N", 0.3333, 0.1667, 0.0739], ["N", 0.5, 0.5, 0.0739], ["N", 0.6667, 0.8333, 0.0739], ["N", 0.5, 0.0, 0.0739], ["N", 0.6667, 0.3333, 0.0739], ["N", 0.8333, 0.6667, 0.0739], ["N", 0.8333, 0.1667, 0.0739], ["Ga", 0.0, 0.5, 0.1186], ["Ga", 0.1667, 0.8333, 0.1186], ["Ga", 0.0, 0.0, 0.1186], ["Ga", 0.1667, 0.3333, 0.1186], ["Ga", 0.3333, 0.6667, 0.1186], ["Ga", 0.3333, 0.1667, 0.1186], ["Ga", 0.5, 0.5, 0.1186], ["Ga", 0.6667, 0.8333, 0.1186], ["Ga", 0.5, 0.0, 0.1186], ["Ga", 0.6667, 0.3333, 0.1186], ["Ga", 0.8333, 0.6667, 0.1186], ["Ga", 0.8333, 0.1667, 0.1186], ["N", 0.1667, 0.6667, 0.1333], ["N", 0.3333, 1.0, 0.1333], ["N", 0.1667, 0.1667, 0.1333], ["N", 0.3333, 0.5, 0.1333], ["N", 0.5, 0.8333, 0.1333], ["N", 0.5, 0.3333, 0.1333], ["N", 0.6667, 0.6667, 0.1333], ["N", 0.8333, 1.0, 0.1333], ["N", 0.6667, 0.1667, 0.1333], ["N", 0.8333, 0.5, 0.1333], ["N", 0.0, 0.8333, 0.1333], ["N", 1.0, 0.3333, 0.1333], ["Ga", 0.1667, 0.6667, 0.1779], ["Ga", 0.3333, 1.0, 0.1779], ["Ga", 0.1667, 0.1667, 0.1779], ["Ga", 0.3333, 0.5, 0.1779], ["Ga", 0.5, 0.8333, 0.1779], ["Ga", 0.5, 0.3333, 0.1779], ["Ga", 0.6667, 0.6667, 0.1779], ["Ga", 0.8333, 1.0, 0.1779], ["Ga", 0.6667, 0.1667, 0.1779], ["Ga", 0.8333, 0.5, 0.1779], ["Ga", 0.0, 0.8333, 0.1779], ["Ga", 1.0, 0.3333, 0.1779], ["N", 0.0, 0.5, 0.1926], ["N", 0.1667, 0.8333, 0.1926], ["N", 0.0, 0.0, 0.1926], ["N", 0.1667, 0.3333, 0.1926], ["N", 0.3333, 0.6667, 0.1926], ["N", 0.3333, 0.1667, 0.1926], ["N", 0.5, 0.5, 0.1926], ["N", 0.6667, 0.8333, 0.1926], ["N", 0.5, 0.0, 0.1926], ["N", 0.6667, 0.3333, 0.1926], ["N", 0.8333, 0.6667, 0.1926], ["N", 0.8333, 0.1667, 0.1926], ["Ga", 0.0, 0.5, 0.2373], ["Ga", 0.1667, 0.8333, 0.2373], ["Ga", 0.0, 0.0, 0.2373], ["Ga", 0.1667, 0.3333, 0.2373], ["Ga", 0.3333, 0.6667, 0.2373], ["Ga", 0.3333, 0.1667, 0.2373], ["Ga", 0.5, 0.5, 0.2373], ["Ga", 0.6667, 0.8333, 0.2373], ["Ga", 0.5, 0.0, 0.2373], ["Ga", 0.6667, 0.3333, 0.2373], ["Ga", 0.8333, 0.6667, 0.2373], ["Ga", 0.8333, 0.1667, 0.2373], ["N", 0.1667, 0.6667, 0.2519], ["N", 0.3333, 1.0, 0.2519], ["N", 0.1667, 0.1667, 0.2519], ["N", 0.3333, 0.5, 0.2519], ["N", 0.5, 0.8333, 0.2519], ["N", 0.5, 0.3333, 0.2519], ["N", 0.6667, 0.6667, 0.2519], ["N", 0.8333, 1.0, 0.2519], ["N", 0.6667, 0.1667, 0.2519], ["N", 0.8333, 0.5, 0.2519], ["N", 0.0, 0.8333, 0.2519], ["N", 1.0, 0.3333, 0.2519], ["H", 0.3333, 1.0, 0.2752], ["H", 0.1667, 0.1667, 0.2752], ["H", 0.3333, 0.5, 0.2752], ["H", 0.5, 0.8333, 0.2752], ["H", 0.6667, 0.6667, 0.2752], ["H", 0.6667, 0.1667, 0.2752], ["H", 0.8333, 0.5, 0.2752], ["H", 0.0, 0.8333, 0.2752], ["H", 1.0, 0.3333, 0.2752], ["N", 0.0901, 0.6933, 0.7336], ["O", 0.6068, 0.0682, 0.7898], ["O", 0.8542, 0.3833, 0.7789], ["O", 0.3453, 0.9969, 0.7274], ["O", 0.8634, 0.9605, 0.7564], ["O", 0.3677, 0.5371, 0.7902], ["O", 0.8052, 0.4218, 0.8342], ["O", 0.835, 0.1674, 0.957], ["O", 0.2881, 0.5891, 0.8437], ["Ti", 0.62, 0.0954, 0.8712], ["Sc", 0.8388, 0.3472, 0.9288], ["O", 0.807, 0.6345, 0.6782], ["Ti", 0.9119, 0.1264, 0.836], ["O", 0.3628, 0.3788, 0.8493], ["N", 0.7855, 0.177, 0.8489], ["Sc", 0.007, 0.1713, 0.929], ["O", 0.3404, 0.7607, 0.7414], ["Ti", 0.1456, 0.8146, 0.8847], ["Ti", 0.6687, 0.6466, 0.706], ["O", 0.1286, 0.8536, 0.6823], ["N", 0.8707, 0.1628, 0.7951], ["O", 0.6648, 0.9723, 0.7358], ["Sc", 0.4865, 0.7823, 0.8414], ["Ti", 0.0051, 0.7997, 0.8248], ["Ti", 0.4782, 0.5267, 0.7595], ["O", 0.3337, 0.1745, 0.9574], ["N", 0.6111, 0.1862, 0.7329], ["O", 0.5618, 0.9109, 0.8769], ["O", 0.0959, 0.2612, 0.8409], ["Ti", 0.686, 0.0103, 0.9348], ["O", 0.1219, 0.7436, 0.7963], ["Ti", 0.188, 0.1325, 0.7743], ["N", 0.5792, 0.5069, 0.7992], ["O", 0.9505, 0.0061, 0.8587], ["Ti", 0.4935, 0.1426, 0.7674], ["O", 0.0026, 0.0064, 0.6836], ["O", 0.5339, 0.5308, 0.6817], ["N", 0.0373, 0.662, 0.8543], ["Ti", 0.4985, 0.3193, 0.828], ["N", 0.1815, 0.3516, 0.9562], ["O", 0.8322, 0.4571, 0.7234], ["O", 0.3036, 0.9811, 0.9114], ["Ti", 0.938, 0.6275, 0.7066], ["O", 0.3245, 0.1427, 0.683], ["O", 0.5607, 0.6571, 0.8541], ["Ti", 0.8212, 0.5377, 0.8629], ["O", 0.2184, 0.7123, 0.9071], ["O", 0.7999, 0.6367, 0.9594], ["N", 0.1685, 0.9435, 0.8517], ["Ti", 0.338, 0.0061, 0.8294], ["O", 0.683, 0.8246, 0.6855], ["Sc", 0.1718, 0.1399, 0.859], ["O", 0.048, 0.9625, 0.7986], ["O", 0.5012, 0.4795, 0.9591], ["Ti", 0.4914, 0.5021, 0.8789], ["O", 0.0287, 0.0271, 0.9583], ["Ti", 0.3471, 0.3514, 0.9351], ["Ti", 0.7773, 0.2774, 0.712], ["Ti", 0.19, 0.617, 0.7154], ["O", 0.0205, 0.354, 0.9108], ["O", 0.6654, 0.6356, 0.9055], ["O", 0.6666, 0.3364, 0.9563], ["O", 0.137, 0.4669, 0.7404], ["Ti", 0.2342, 0.8382, 0.7561], ["O", 0.489, 0.3486, 0.9107], ["Ti", 0.9869, 0.3346, 0.773], ["O", 0.1508, 0.2763, 0.7798], ["O", 0.3018, 0.6695, 0.9587], ["N", 0.8429, 0.6915, 0.7911], ["O", 0.3297, 0.83, 0.836], ["Ti", 0.1592, 0.6484, 0.8265], ["O", 0.1779, 0.8585, 0.9608], ["Ti", 0.6923, 0.6893, 0.8186], ["O", 0.6314, 0.5062, 0.7412], ["Ti", 0.7154, 0.9846, 0.7778], ["O", 0.8643, 0.7396, 0.7272], ["O", 0.1757, 0.1624, 0.9082], ["O", 0.1197, 0.9361, 0.747], ["Ti", 0.1487, 0.994, 0.9326], ["O", 0.1576, 0.3395, 0.6834], ["Sc", 0.5117, 0.8237, 0.7114], ["O", 0.8145, 0.1591, 0.6826], ["Sc", 0.4946, 0.1634, 0.9307], ["O", 0.6619, 0.8701, 0.9595], ["Sc", 0.8385, 0.8404, 0.8896], ["N", 0.6669, 0.1642, 0.9107], ["O", 0.0981, 0.4701, 0.8059], ["Ti", 0.9292, 0.8438, 0.763], ["N", 0.0228, 0.8523, 0.9074], ["Ti", 0.4799, 0.1183, 0.7004], ["O", 0.9192, 0.2379, 0.7338], ["O", 0.035, 0.5522, 0.6826], ["Sc", 0.8601, 0.0412, 0.7128], ["Ti", 0.3107, 0.8331, 0.9398], ["O", 0.3046, 0.1697, 0.8186], ["O", 0.1189, 0.1403, 0.7303], ["Ti", 0.7178, 0.4912, 0.7762], ["Ti", 0.2434, 0.4354, 0.8197], ["O", 0.3358, 0.678, 0.6845], ["O", 0.0137, 0.4868, 0.9575], ["N", 0.489, 0.9849, 0.9541], ["N", 0.8366, 0.7205, 0.8499], ["N", 0.6619, 0.8414, 0.8076], ["Ti", 0.1718, 0.3259, 0.7233], ["O", 0.8255, 0.0052, 0.9113], ["O", 0.3629, 0.2075, 0.7608], ["N", 0.5992, 0.2962, 0.7934], ["O", 0.8045, 0.4861, 0.9052], ["N", 0.5041, 0.1504, 0.8479], ["Ti", 0.7413, 0.2441, 0.8105], ["Ti", 0.1643, 0.491, 0.9342], ["O", 0.5594, 0.6876, 0.7358], ["O", 0.4996, 0.9807, 0.6815], ["O", 0.3435, 0.4791, 0.908], ["O", 0.3537, 0.4155, 0.7314], ["Ti", 0.1578, 0.007, 0.7046], ["Ti", 0.677, 0.5183, 0.9333], ["O", 0.6452, 0.2775, 0.6801], ["O", 0.3415, 0.981, 0.7868], ["O", 0.612, 0.4471, 0.8591]]}, "definitions": "The barrier for holes is the channel's valence edge less the insulator's, and that for electrons is the insulator's conduction edge less the channel's. By our own rule, the glass's valence edge passes over one filled level for every 20 anions, which in oxides usually puts it 0.2 to 0.7 eV under the highest, and with nitrogen can put it further. Its conduction edge passes over up to as many empty levels that are spread over fewer than ten atoms.", "run_times": ["r²SCAN and HSE06 on the channel's crystal (4 atoms): 11 s on 16 vCPUs (Intel Xeon).", "melt, quench and vibrations of the glass with PET-MAD, 6 runs (109 atoms): 1,769 to 2,134 s each on 4 vCPUs (AMD EPYC).", "r²SCAN relaxation of the glass in the DFT code, 6 runs (109 atoms): 274 to 706 s each on 16 vCPUs (Intel Xeon).", "levels of the glass in the DFT code, once with HSE06 and twice with dielectric-dependent PBE0, 6 runs (109 atoms): 483 to 839 s each on 16 vCPUs (Intel Xeon).", "melt and quench of the insulator on the channel with PET-MAD, 10 runs (288 atoms): 1,456 to 1,763 s each on 16 vCPUs (AMD EPYC).", "r²SCAN relaxation of the stack in the DFT code, 10 runs (378 atoms): 336 to 962 s each on 16 vCPUs (AMD EPYC, Intel Xeon)."]}